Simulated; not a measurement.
{"formula": "BaP3", "space_group": "C2/m", "property": "infrared spectrum", "method": {"name": "r²SCAN+rVV10, from the harmonic vibrations at Γ and the Born charges, with the response to a field in r²SCAN", "program": "dft", "known_error": "In our tests of r²SCAN on 200 measured infrared and Raman lines of 41 crystals, half of the frequencies were within 1.6% and nine in ten within 7%, soft ones worst, but no intensity was compared with a measurement."}, "notes": ["By symmetry, the optical modes are 7Ag + 5Bg, seen in Raman spectra alone; and 4Au + 5Bu, seen in infrared spectra alone.", "The lines are at their harmonic, transverse frequencies. Stability away from Γ wasn't calculated. Only some are described one by one, mostly the strongest. Intensities are areas, averaged over directions and for a mole of the formula as it's written. A relative one has the largest as 100, and is null where symmetry forbids the line. Brackets give the direction of the field that is absorbed. Only the main shares of the kinetic energy are given. A line with no motion named may still stretch bonds."], "caution": "Some of these results are doubtful; see the notes after them.", "values": {"infrared_active_lines": 9, "strongest_line_cm-1": 122, "its_intensity_km_per_mol": 158, "total_intensity_km_per_mol": 658, "highest_polar_longitudinal_frequency_cm-1": 434, "lines": [{"frequency_cm-1": 68, "symmetry": "Bg", "relative_intensity": null, "raman_active": true, "kinetic_energy": "Ba 59%, P 41%"}, {"frequency_cm-1": 119, "symmetry": "Bu (⊥ b)", "relative_intensity": 69, "raman_active": false, "kinetic_energy": "P 60%, Ba 40%"}, {"frequency_cm-1": 122, "symmetry": "Au (∥ b)", "relative_intensity": 100, "raman_active": false, "kinetic_energy": "P 60%, Ba 40%"}, {"frequency_cm-1": 130, "symmetry": "Bu (⊥ b)", "relative_intensity": 90, "raman_active": false, "kinetic_energy": "P 61%, Ba 39%"}, {"frequency_cm-1": 190, "symmetry": "Bu (⊥ b)", "relative_intensity": 40, "raman_active": false, "kinetic_energy": "P 99%"}, {"frequency_cm-1": 309, "symmetry": "Bu (⊥ b)", "relative_intensity": 8, "raman_active": false, "kinetic_energy": "P 100%"}, {"frequency_cm-1": 403, "symmetry": "Au (∥ b)", "relative_intensity": 26, "raman_active": false, "kinetic_energy": "P 100%", "motion": "stretches P–P"}, {"frequency_cm-1": 415, "symmetry": "Bu (⊥ b)", "relative_intensity": 20, "raman_active": false, "kinetic_energy": "P 100%", "motion": "stretches P–P"}, {"frequency_cm-1": 427, "symmetry": "Au (∥ b)", "relative_intensity": 58, "raman_active": false, "kinetic_energy": "P 100%", "motion": "stretches P–P"}, {"frequency_cm-1": 450, "symmetry": "Bg", "relative_intensity": null, "raman_active": true, "kinetic_energy": "P 100%", "motion": "stretches P–P"}], "all_absorbing_lines_cm-1": [119, 122, 130, 190, 190, 309, 403, 415, 427], "their_relative_intensities": [69, 100, 90, 40, 5, 8, 26, 20, 58]}, "structure": {"cell": {"a": 11.673, "b": 7.665, "c": 4.765, "beta": 112.65}, "sites": [["Ba", "4i", 0.173, 0, 0.314], ["P", "4i", 0.408, 0, 0.0197], ["P", "8j", 0.0839, 0.2668, 0.7095]], "relaxed_in": "r²SCAN+rVV10", "starting_structure": "a calculated one from the Materials Project"}, "ground_state": {"method": "r²SCAN+rVV10", "program": "dft", "energy_above_hull_meV_per_atom": 0, "magnetic_order": "none"}, "notes_on_the_results": {"notes": ["The second strongest line, at 130 cm⁻¹, is 90% as strong as the strongest, so a small error could make them change places.", "The Born charges, as means over directions and each element's atoms, are 2.91 for Ba and −0.97 for P.", "The remaining notes are on the crystal's structure and ground state.", "At its size, the gap in r²SCAN+rVV10 is typically 20 to 40% too narrow, by our tests, and can be under half the real one."]}, "run_times": {"this_property": ["r²SCAN+rVV10 finite-difference Γ-point phonons with their ground state (8 atoms, 120 k-points): 3.1 min on 16 vCPUs (AMD EPYC).", "r²SCAN DFPT permittivity and Born charges with their ground state (8 atoms, 120 k-points, 480-point k-mesh for the field's response in a reduced basis): 2.1 min on 16 vCPUs (AMD EPYC).", "Together these used 83 vCPU-minutes."]}}